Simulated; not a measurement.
{"film": "amorphous In–Ga–Zn oxide (In:Ga:Zn = 1:1:2)", "defect": "one added H", "series": "Added H atoms in amorphous In–Ga–Zn oxide (In:Ga:Zn = 1:1:2), from site to site", "method": "Plane-wave PAW DFT in our DFT code, at the one k-point (¼, ¼, ¼) and at the film's own fixed lattice. r²SCAN found the structures, with the middle of a smooth cutoff at 330 eV in the searches and then at 540 eV. HSE06, DD-PBE0 and HISS are single points at those structures, at 510 eV. DD-PBE0 has 1/ε∞ = 0.28 of exact exchange, by the film's calculated ε∞, and HISS is a double range-separated hybrid. An even number of electrons was relaxed without spin, and then tested for a lower magnetic state in r²SCAN, but in the hybrids only at saddles with a narrow gap. \"HSE06, relaxed\" is no single point, but has each structure converged again in HSE06. At each charge DFT relaxed starting structures about the site, and for a full shell that stayed there a learned potential proposed more. The lowest form at the site was taken, which needn't be the lowest in the cell. Where hops were searched, it then settled, step by step, into any lower minimum that it reaches with its electrons kept, either over less than 0.2 eV or, if that minimum is no hop away, by a way no higher than its lowest hop. Values are for the settled form unless they say otherwise. H was searched throughout one sphere, of radius 3.5 Å about an O, so its forms lie at different places. At +1 it's a hydroxyl. At −1 it was searched as H⁻ on metal, and separately as a hydroxyl beside two electrons that metals trap within 4.2 Å of the H, and a level takes the lower of those in each method unless it says otherwise. That second search mostly began by drawing two metals together as the O between them made way. It had no learned potential, hops or settling, so how fast its form arises is unknown, and charge 0 wasn't started from it. A formation energy has the Fermi level at the conduction edge, counts O from ½O₂ and H from ½H₂ at rest, and has Kumagai and Oba's correction for a charge's images. A level (q/q′) is the Fermi level at which those charges tie. Levels are counted from the same method's conduction edge in the perfect cell, with its atoms at rest, so a negative one is in the gap and a positive one in the band. That edge is at Γ, from a 2×2×2 mesh. Electrons that spread over more than a quarter of the atoms are the band's, and give no value. Atoms' shares and charges, lengths and harmonic wavenumbers are r²SCAN's. A free energy adds the ideal gas and three modes for each atom that comes or goes, and no other change in the film's vibrations or edges. To see whether the glass itself had relaxed, each full shell's form was undone, with any missing O put back in the best of up to 25 holes. A form one hop away wasn't, and may include such a gain. It's the end of one of the lowest few hops, and others may end lower. In, Ga and Zn count as bonded to O within 2.65, 2.35 and 2.5 Å, and to H within 2.45, 2.2 and 2.25. A bond to O is broken or made if it passes that by 0.15 Å on both sides. Coordinates are in Å from the O, the vacant site, the H or the middle of two H.", "film's_making": "The film is modelled by 8 cubic, periodic and stoichiometric cells of 162 atoms, with no surface and no hydrogen of their own. A learned potential cooled each from a melt, at 30 K/ps from 1,900 to 700 K, at no pressure. Most compositions were cooled more slowly, but those like this one then tend to crystallise. r²SCAN relaxed the cells to zero pressure, though a cube keeps a shear stress of about 1 GPa, and aged them: it put a vacancy (neutral, and +2) or a proton at each O, or a hydride beside each metal atom, relaxed, undid that and relaxed again, and kept any form that was over 0.04 eV lower with no O–O or metal–metal bond. A wider search can still find lower ones. A sputtered or ALD film isn't made so, and its structure may differ.", "known_errors": "At 34 sites r²SCAN's search was repeated with twice the effort and another seed. Of their 60 forms, 49 kept their energy within 0.05 eV. Seven came out lower, by up to 0.4 eV (about 30% of r²SCAN's gap), and four higher, by up to 0.75. Forms in five compositions were relaxed again in cells eight times as large, in r²SCAN at the lower cutoff and with no new search. Some bare vacancies then gave their electrons to the band, and fell by 0.4 to 1.5 eV (30% of r²SCAN's gap or more), so the small cell can hold forms that a film wouldn't. They were all three neutral ones whose filled level lay within 0.3 eV of the conduction edge, three of 13 from there to 0.7, and seven of nine at +1 within 0.6, but none of 13 deeper forms. With electrons kept at the defect, 39 levels moved by 0.05 eV (root mean square; 4% of that gap), and 81 formation energies by 0.06, but 20 others, in which more than five atoms move over 0.5 Å, by 0.18 (15%). At the same structures, 16 r²SCAN levels differed in VASP by 0.04 eV, and 40 formation energies by 0.07 (root mean squares; 3 and 5% of the gap). From each method's conduction edge, 29 levels lay on average 0.57 eV higher in r²SCAN than in the RPA with G₀W₀'s edge, and 0.40 higher in HSE06 (19 and 14% of G₀W₀'s gap). DD-PBE0's and HISS's differed from the RPA's by 2 and 5% of it (root mean squares), though their gaps are 17% wider. Those tests were made before the hydroxyl was searched at −1. With about twice the starts its energy stayed within 0.05 eV at 17 of 24 sites, fell at six, by up to 0.3 eV (about 25% of r²SCAN's gap), and rose at one, by 0.4. A site then also starts from the whole cell's other minima, which lowered about one in eight, by a median of 0.3 eV and up to 1.2. Others may be missed by as much. In cells eight times as large, 20 forms with two electrons trapped beside one H were relaxed again too. Five of the nine whose filled level lay over r²SCAN's conduction edge or within 0.3 eV of it gave them to the band, but none of 11 deeper ones. With their electrons kept, their levels moved by 0.05 eV (root mean square; 3% of r²SCAN's gap). With the hydroxyl, 13 r²SCAN levels differed in VASP by 0.02 eV (2% of the gap), and 11 lay on average 0.57 eV over the RPA's, HSE06's 0.36 over, DD-PBE0's 0.04 under and HISS's 0.06 over (19, 12, 1 and 2% of G₀W₀'s gap). The correction for images puts its whole charge at the H, which by a model of two point charges lowers its level by about 0.02 eV.", "lab_check": "We found no measured thermodynamic level or formation energy of this defect in an amorphous film, so those and their trends with composition are unchecked. r²SCAN and HSE06 make H a shallow donor in crystalline ZnO, In₂O₃ and β-Ga₂O₃, as H or muonium is observed to be, while DD-PBE0 and HISS put its (+1/−1) level 0.3 eV under β-Ga₂O₃'s conduction edge. In dense amorphous InGaZnO₄ each method makes the lowest H⁺ stabler than the lowest H⁻ up to the conduction edge, in all eight cells, and in HSE06 no neutral atom was stable at any of 58 sites, as measured carriers and muons imply. A hydroxyl beside two trapped electrons, which was searched after that check, is stabler than the cell's lowest H⁺ at the edge in one of them in DD-PBE0 and HISS, and in none in r²SCAN or HSE06. With no bar set, H⁻'s filled level there (at the 50 or so sites where it stood out from the valence band) was on average 27% shallower in HSE06 than a measured state that grows with H but may be OH's, and 3 to 6% deeper in HISS and DD-PBE0. Five of hydrogen's harmonic wavenumbers in crystalline ZnO and In₂O₃ were 5.3% from measured ones in r²SCAN (root mean square, with the stretches' anharmonicity taken out), which just misses our bar of 5%. HSE06's gap of amorphous InGaZnO₄ is 21% under measured ones, and DD-PBE0's and HISS's are 8 to 9% over.", "cell": {"atoms": "In18 Ga18 Zn36 O90", "side_Å": 12.8, "film's_density_g/cm³": 5.67}, "site": "cell 6, site 156, an O that was chosen at random, apart from its cell's others", "cell's_gap_eV": {"r²SCAN": 1.37, "HSE06": 2.51, "DD-PBE0": 3.5, "HISS": 3.43, "HSE06, relaxed": 2.55}, "calculated_static_permittivity_in_the_correction": 11.5, "charges": [{"charge": "+1", "starting_structures": "57, of which 9 went to another place or bonding", "hydrogen_is": "a hydroxyl", "hydrogen": [{"nearest_O_Å": 0.978, "next_O_Å": 2.27, "between_those_O_Å": 3.17, "nearest_O's_metals": "Ga at 1.90 Å (4 O), Zn at 2.07 Å (5 O)", "Bader_charge_e": 0.61}], "from_the_chosen_site_Å": 2.63, "film's_change": {"furthest_move": "Zn by 0.50 Å", "bonds_broken": "1 Zn–O", "bonds_made": "1 Zn–O"}, "atoms_within_3.5_Å_xyz": "H 0.00 0.00 0.00; O 0.71 -0.58 -0.34; O -1.66 0.49 1.47; O -1.05 2.05 -0.67; Ga 1.59 0.19 -1.83; Zn 1.63 -1.61 1.20; O 0.94 1.61 1.88; Zn 0.44 2.77 0.36; Ga -0.31 0.50 2.77; In -0.73 -2.73 -1.03; O 0.18 0.54 -3.01; O 0.44 -1.19 2.86; Ga -2.08 2.22 0.87; O -2.54 -1.90 -0.30; O 0.15 -3.11 0.86; Zn -1.41 1.69 -2.44", "H's_wavenumbers_cm⁻¹": [3537, 968, 757], "formation_energy_eV": {"r²SCAN": -1.04, "HSE06": -0.87, "DD-PBE0": -0.47, "HISS": -0.57, "HSE06, relaxed": -0.84}, "of_which_the_images'_correction_in_r²SCAN_eV": 0.12, "to_add_for_a_free_energy_eV": {"for its H, against 0.05 bar of H₂": {"100 °C": 0.44}}}, {"charge": "0", "searched_without": "any start from the hydroxyl beside trapped electrons, which with one electron may be a form too, and the lowest", "starting_structures": "2, of which 1 trapped their charge elsewhere in the film and 1 gave electrons to the conduction band", "no_form": "r²SCAN found none here, and the hybrids weren't tried."}, {"charge": "−1", "searched_as": "H⁻ on metal", "starting_structures": "45, of which 12 went to another place or bonding and 10 gave electrons to the conduction band", "hydrogen_is": "H on metal", "hydrogen": [{"nearest_O_Å": 2.426, "its_metals": "Ga at 1.56 Å (3 O), In at 2.42 Å (5 O)", "Bader_charge_e": -0.43}], "from_the_chosen_site_Å": 3.42, "film's_change": {"furthest_move": "O by 1.20 Å", "move_over_0.5_Å": "1 O and 1 Zn", "bonds_broken": "1 In–O, 1 Ga–O and 2 Zn–O", "bonds_made": "1 In–O and 2 Zn–O"}, "atoms_within_3.5_Å_xyz": "H 0.00 0.00 0.00; Ga 0.18 -0.75 -1.36; Ga -0.65 2.32 0.14; In 2.00 1.18 0.68; O 0.87 2.06 -0.94; Zn 0.48 -2.16 1.21; O 0.01 -0.68 2.46; O 0.30 -2.49 -0.67; O -2.10 1.39 -0.60; O 2.64 -0.67 0.04; O 0.44 2.19 1.67; O -1.39 -1.09 -2.25; O 1.47 -0.49 -2.69; Zn -3.18 0.02 0.23; Ga -1.70 -0.17 2.95; O -2.73 -1.14 1.77", "H's_wavenumbers_cm⁻¹": [1852, 839, 737], "highest_filled_Kohn–Sham_level_with_over_8%_on_H,_where_near_or_over_the_valence_edge_eV": {"HSE06": -2.32, "DD-PBE0": -3.3, "HISS": -3.18, "HSE06, relaxed": -2.36}, "formation_energy_eV": {"r²SCAN": 1.28, "HSE06": 1.1, "DD-PBE0": 0.66, "HISS": 0.7, "HSE06, relaxed": 1.07}, "of_which_the_images'_correction_in_r²SCAN_eV": 0.1, "to_add_for_a_free_energy_eV": {"for its H, against 0.05 bar of H₂": {"100 °C": 0.33}}}, {"charge": "−1", "searched_as": "a hydroxyl beside two trapped electrons", "starting_structures": "93, of which 30 gave electrons to the conduction band, 14 went to another place or bonding and 2 trapped their charge elsewhere in the film", "hydrogen_is": "a hydroxyl", "hydrogen": [{"nearest_O_Å": 0.981, "next_O_Å": 1.94, "between_those_O_Å": 2.92, "nearest_O's_metals": "Zn at 1.95 Å (4 O), Ga at 2.04 Å (5 O), In at 2.62 Å (4 O)", "Bader_charge_e": 0.6}], "trapped_electrons": {"of_the_highest_filled_level": "In with 4 O has 25% (and gains 0.80 e), Zn with 3 O has 15% (and gains 0.27 e)", "closest_of_those_metals": "In–Zn at 2.73 Å, against 3.57 in the perfect film"}, "from_the_chosen_site_Å": 3.42, "film's_change": {"furthest_move": "O by 3.17 Å", "move_over_0.5_Å": "3 O and 1 In", "bonds_broken": "3 In–O and 4 Zn–O", "bonds_made": "2 In–O, 1 Ga–O and 2 Zn–O"}, "atoms_within_3.5_Å_xyz": "H 0.00 0.00 0.00; O 0.31 0.15 0.92; O -0.62 -0.53 -1.76; Zn 0.89 -1.58 1.60; Ga 1.61 1.71 1.04; Ga -1.43 1.13 -2.01; O 0.44 2.73 -0.02; O 2.80 0.37 0.20; O -2.31 1.71 -0.51; Zn -1.35 2.51 0.92; Ga 2.63 -0.94 -1.09; O 2.02 -2.36 0.07; In -1.66 0.40 2.62; O -0.80 -1.59 2.63; Ga -1.49 -2.17 -1.82; O 2.12 -0.41 -2.69", "H's_wavenumbers_cm⁻¹": [3422, 1030, 807], "trapped_electrons'_Kohn–Sham_level_eV": {"r²SCAN": -0.5, "HSE06": -1.12, "DD-PBE0": -1.99, "HISS": -1.6, "HSE06, relaxed": -1.16}, "formation_energy_eV": {"r²SCAN": 0.9, "HSE06": 0.7, "DD-PBE0": 0.32, "HISS": 0.52, "HSE06, relaxed": 0.67}, "of_which_the_images'_correction_in_r²SCAN_eV": 0.08, "to_add_for_a_free_energy_eV": {"for its H, against 0.05 bar of H₂": {"100 °C": 0.44}}, "relaxed_at_+1,_in_r²SCAN_at_the_lower_cutoff": {"over_the_form_given_at_+1_eV": 0.97, "film's_furthest_atom_from_its_first_place_Å": 1.87}}], "level_(+1/−1)_from_the_conduction_edge_eV": {"r²SCAN": 0.97, "HSE06": 0.79, "DD-PBE0": 0.4, "HISS": 0.55, "HSE06, relaxed": 0.76}, "that_level_with_each_form_at_−1_eV": {"searched as H⁻ on metal": {"r²SCAN": 1.16, "HSE06": 0.99, "DD-PBE0": 0.57, "HISS": 0.64, "HSE06, relaxed": 0.96}, "searched as a hydroxyl beside two trapped electrons": {"r²SCAN": 0.97, "HSE06": 0.79, "DD-PBE0": 0.4, "HISS": 0.55, "HSE06, relaxed": 0.76}}, "stable_charge_at_the_conduction_edge,_before_any_hop": {"r²SCAN": "+1", "HSE06": "+1", "DD-PBE0": "+1", "HISS": "+1", "HSE06, relaxed": "+1"}, "those_methods_agree_on_it": true, "note_on_the_runs": "A run of rough relaxations has up to four, with the time of all and the steps of the longest.", "run_times": ["rough r²SCAN relaxations of a search, in our DFT code, 33 runs (162 to 163 atoms): 52 to 506 s each on 8 vCPUs (AMD EPYC, Intel Xeon).", "relaxations with a learned potential, and not DFT, 2 runs (163 atoms): 4 to 7 s each on one shared H100.", "r²SCAN relaxation and single point, in our DFT code, 5 runs (162 to 163 atoms): 186 to 299 s each on 8 vCPUs (AMD EPYC).", "single points in HSE06, DD-PBE0, HISS, with the search for lower states, in our DFT code, 3 runs (162 to 163 atoms): 36 to 58 s each on one H200.", "HSE06 relaxation and single point, in our DFT code, 3 runs (162 to 163 atoms): 20 to 24 s each on one H200.", "r²SCAN force constants by finite differences, in our DFT code, 3 runs (163 atoms): 216 to 422 s each on 8 vCPUs (AMD EPYC).", "the molecule H₂ in each method, in our DFT code (2 atoms): 43 s on one H200.", "rough r²SCAN relaxations of a search, in our DFT code, 26 runs (162 to 163 atoms): 176 to 2,350 s each on 4 vCPUs (AMD EPYC, Intel Xeon).", "single points in HSE06, DD-PBE0, HISS, with the search for lower states, in our DFT code (163 atoms): 56 s on one H100.", "HSE06 relaxation and single point, in our DFT code (163 atoms): 29 s on one H100.", "r²SCAN relaxation and single point, in our DFT code (162 atoms): 12 s on one H200.", "single points in r²SCAN, HSE06, DD-PBE0, HISS, with the search for lower states, in our DFT code (162 atoms): 113 s on one H200.", "single points in HSE06, with the search for lower states, in our DFT code (162 atoms): 34 s on one H200."]}